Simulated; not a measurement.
{"formula": "CsMgVBr6", "space_group": "C2", "property": "orbital make-up of the electronic states", "method": {"name": "r²SCAN+U+rVV10 (U = 1 eV on V), with Löwdin's projections of the states", "program": "our DFT code", "known_error": "In our tests on eleven compounds of Cr to Ni, VASP's U, which acts on other orbitals than our DFT code's, gave the d states 1 to 9 points more of the valence edge, in one made the lowest empty state another band's, and moved the d states' centre up by up to 0.4 eV and the anion's p down by up to 0.6 in the five where those were compared, while another choice of orbitals often changes a share by 10 to 60% of itself."}, "notes": ["Our DFT code projects the states on free atoms' orbitals, made orthogonal by Löwdin's method, and our own script averages over energy, so counts and shares are approximate.", "A shell's centre is the mean energy of the middle 80% of its filled states, over all its element's atoms, and its marks are the means around their 10% and 90% points. Its count includes its share of the bonds, so a formally empty shell has one too.", "Energies are from the valence-band top, and states are counted down to −17 eV. A shell may have gaps between its marks, so its centre is a mean and needn't be a level. Weight in a distant band can pull a mark far out, and the centre too.", "The U lowers the filled states of the shell that it acts on and raises the empty ones, so these figures depend on its size.", "The shares of the highest filled and the lowest empty state are means over any states that are degenerate with them. Those within 0.3 eV can differ, since a flatter band nearby can outweigh that state.", "The rest of the states lies in shells that aren't named, such as most elements' outer s, or in no orbital, as between the atoms. Most metals' empty p shells aren't projected on, so their neighbours' counts and shares take in part of that weight.", "The empty d shell of Cs isn't projected on, so the other atoms' shares take in part of that weight.", "These states are calculated without spin–orbit coupling, which would split Br 4p and Cs 5p.", "The remaining notes are on the crystal's structure and ground state.", "The crystal's structure is within 0.1 Å of space group P312.", "In our tests on five chlorides and bromides, the gap in r²SCAN with a U was up to 1.5 eV too narrow.", "r²SCAN+U+rVV10 can choose the wrong magnetic order, or give one to a crystal that really has none.", "With a U, an order of the d orbitals can distort a crystal far more than it really does."], "caution": "The crystal's structure or ground state is in some doubt; see the notes after the results.", "structure": {"cell": {"a": 6.708, "b": 11.632, "c": 8.132, "beta": 90.25}, "sites": [["Cs", "2a", 0, 0, 0], ["Mg", "2b", 0, 0.3331, 0.5], ["V", "2b", 0, 0.6675, 0.5], ["Br", "4c", 0.1295, 0.5052, 0.6852], ["Br", "4c", 0.1735, 0.8137, 0.683], ["Br", "4c", 0.1894, 0.1787, 0.6822]], "relaxed_in": "r²SCAN+U+rVV10 (U = 1 eV on V)", "starting_structure": "a calculated one from the Alexandria database"}, "values": {"filled_shells": {"Cs 5p": {"electrons_per_atom": 6.0, "centre_eV": -7.07, "lower_mark_eV": -7.1, "upper_mark_eV": -7.0}, "V 3d": {"electrons_per_atom": 3.4, "centre_eV": -1.59, "lower_mark_eV": -3.6, "upper_mark_eV": -0.1}, "Br 4p": {"electrons_per_atom": 5.6, "centre_eV": -1.8, "lower_mark_eV": -3.3, "upper_mark_eV": -0.6}}, "shares_within_0.3_eV_of_the_valence_band_top_percent": {"V 3d": 54, "Br 4p": 45, "the rest": 1}, "shares_within_0.3_eV_of_the_conduction_band_bottom_percent": {"V 3d": 85, "Br 4p": 13, "the rest": 2}, "shares_of_the_highest_filled_state_percent": {"Br 4p": 53, "V 3d": 46, "the rest": 1}, "shares_of_the_lowest_empty_state_percent": {"V 3d": 88, "Br 4p": 9, "the rest": 3}, "other_spins_edge_below_the_valence_band_top_eV": 0.45, "other_spins_edge_above_the_conduction_band_bottom_eV": 1.26, "top_and_bottom_have_opposite_spins": false}, "ground_state": {"method": "r²SCAN+U+rVV10", "program": "our DFT code", "energy_above_hull_meV_per_atom": 54, "magnetic_order": "ferromagnetic", "kind_of_order_is_decided_in_this_method": false}, "notes_on_the_results": {"notes": ["The highest energy at which Cs 5p holds most of the states is −7.02 eV, and the next band begins 3.00 eV above that.", "The remaining notes are on the crystal's structure and ground state.", "The crystal's relaxation began in space group P312 with 9 atoms in the primitive cell, and didn't keep that symmetry.", "The magnetic order is undecided, since the lowest states are too close to rank with confidence.", "The gap depends on the order: in r²SCAN+U+rVV10 and on the same k-points, another state, with opposed spins and no net moment, has a gap that is 0.12 eV wider.", "The electrons with a U may settle in several states, and this is the lowest that a search found in this cell."]}, "run_times": {"this_property": ["Our DFT code, r²SCAN+U+rVV10 single point with density of states (9 atoms, 75 k-points, 700-point k-mesh for the density of states, spin-polarised): 1.8 min on 16 vCPUs (Intel Xeon)."]}}